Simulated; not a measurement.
{"title": "On amorphous ZrF₄, one Zr atom takes 4 OCH₃ in exchange for the surface's halide", "sort": "ligand exchange", "process": "A model of a step in thermal atomic layer etching. Materials and reagents are varied systematically, so this pair needn't be a known or workable etch.", "surface": "amorphous ZrF₄. The reacting atom is one of the top Zr atoms, chosen for its low coordination. It starts with 6 F as neighbours, of which 1 F is terminal.", "notation": "Each energy is that of its equation's right side less the left, so it's negative where energy is released. What isn't in square brackets is a gas.", "series": [{"series": "On fluorides and fluorinated surfaces, a metal atom takes 4 OCH₃ in exchange for the surface's halide", "what_changes": "the surface", "here": "amorphous ZrF₄"}, {"series": "On surfaces of ZrF₄, a metal atom takes 4 OCH₃ in exchange for the surface's halide", "what_changes": "the face or the site", "here": "amorphous ZrF₄"}, {"series": "On amorphous ZrF₄, one Zr atom takes 4 of an anionic ligand in exchange for the surface's halide", "what_changes": "the ligand", "here": "OCH₃"}, {"series": "On amorphous ZrF₄, one Zr atom takes one OCH₃ after another", "what_changes": "their number", "here": 4}, {"series": "On fluorides and fluorinated surfaces, a metal atom takes as many OCH₃ as its valence", "what_changes": "the surface", "here": "amorphous ZrF₄"}], "method": {"slab": "The slab is the lowest of 16 melts that were quenched within about 25 ps by the learned potential PET-MAD with D3(BJ). Both its sides were relaxed in r²SCAN+rVV10 before its lowest atoms were held. For this record DFT relaxed all but the 29 held atoms of the slab's 105 (Zr₂₁F₈₄), in a periodic cell of 11.80 by 11.80 Å at 90° (1.39 nm²) that is 32.5 Å high.", "dft": "Plane-wave PAW DFT in our DFT code, with a cutoff of 570 eV (around which the plane waves fade out), the Γ point alone, Gaussian smearing of 0.02 eV and a dipole correction. Each gas is one molecule in a box, at the same cutoff. Structures were converged on r²SCAN+rVV10's own forces, to 0.03 eV/Å unless a doubt says otherwise, by our optimiser, in which a learned potential only chooses the next point. Each energy is then a single point with a search for lower electronic states, magnetic ones included. The values in HSE06-D3(BJ), rev-vdW-DF2, RPBE and ωB97M-V are such single points on r²SCAN+rVV10's structures, and not those methods' own minima or saddles. RPBE has no dispersion term, so can put a state that dispersion binds, as it does a large adsorbed molecule, far too high.", "search": "Each changed surface was searched with the potential PET-MAD-S 1.6, learned from r²SCAN without spin, with D3(BJ) added, in 432 to 480 relaxations from random starts, short hot dynamics, ligands placed anew and hops of anions. Only forms in which every ligand is whole and bonded to the reacting atom, and no other metal atom has moved by over 1.6 Å, were counted. Those counts include a deeper search, from new starts and with more moves of anions, for the surface with 3 OCH₃ on its Zr atom and 3 F fewer, the surface with 4 OCH₃ on its Zr atom and 4 F fewer and the surface without its Zr atom and 4 F. Molecules' shapes and spins were searched with the learned potential OrbMol-v2. DFT relaxed the lowest one or few of each, and its own lowest is given. A lower form may exist."}, "known_errors": ["This sort missed our check against the temperatures at which chlorosilanes and TiCl₄ begin to etch fluoride powders, which tests only an order. Over 17 cases, the energy of an atom's whole removal from one flat face in r²SCAN+rVV10 put 28 of 38 like pairs (74%) in the measured order, where the mark was 75% and chance gives 50%. Those cases rest on seven slabs, and no other ligand or sort of surface was tested.", "Those repeats were made without any deeper search. On halides, slabs with 1.5 to 2.1 times the atoms changed 12 cases' energies by 0.076 eV on average (2.1% of their mean size), and by at most 0.22. VASP, on the same structures and where it found the same total moments, changed 26 cases' energies by 0.035 eV on average (1.3% of their mean size), and by at most 0.18. A finer k-mesh changed 24 cases' energies by 0.007 eV on average (0.2% of their mean size), and by at most 0.08.", "With two or more ligands on the atom, one search alone can miss a far lower form. ", "Molecules and crystals passed our check of the changes between like cases, against measured or tabulated enthalpies, which include the vibrations that these energies lack. r²SCAN+rVV10's mean errors, with their shares of the enthalpies' mean size, were 0.17 eV (5%) for 19 sublimations of halides, 0.10 eV (9%) for 13 gaseous dimers and adducts, 0.31 eV (33%) for 9 gas reactions that each exchange two to four F for Cl (half of it from InF₃ alone) and 0.33 eV (35%) for 4 reactions that form gaseous acetylacetonates. In the first two groups its values mostly lie above the enthalpies. On r²SCAN+rVV10's structures the four shares were 4, 8, 50 and 52% in HSE06-D3(BJ); 11, 10, 39 and 46% in rev-vdW-DF2; 43, 42, 41 and 53% in RPBE; 4, 5, 35 and 24% in ωB97M-V.", "Energies are electronic ones, extrapolated to no smearing, with no zero-point, thermal or entropy terms and no spin–orbit coupling. They hold for this slab and coverage, and the slab's size wasn't varied for this case.", "These are differences between minima. No barrier was calculated, nor any decomposition of the ligands, and each gas is the one written molecule, though some would condense or form larger ones."], "doubts": ["An amorphous surface has many unlike sites, and this is one site of one small model."], "values": [{"quantity": "energy to take up the last ligand from its acid", "definition": "[the surface with 3 OCH₃ on its Zr atom and 3 F fewer] + CH₃OH → [the surface with 4 OCH₃ on its Zr atom and 4 F fewer] + HF", "eV": {"r²SCAN+rVV10": 0.69, "HSE06-D3(BJ)": 0.73, "rev-vdW-DF2": 0.7, "RPBE": 1.22, "ωB97M-V": 0.66}, "agreement": "The 4 methods with dispersion agree on the sign, and span 0.07 eV, or 10% of r²SCAN+rVV10's value. RPBE, without dispersion, has the same sign as r²SCAN+rVV10."}, {"quantity": "energy for the atom to leave with its ligands", "definition": "[the surface with 4 OCH₃ on its Zr atom and 4 F fewer] → [the surface without its Zr atom and 4 F] + Zr(OCH₃)₄", "eV": {"r²SCAN+rVV10": 3.67, "HSE06-D3(BJ)": 3.34, "rev-vdW-DF2": 3.05, "ωB97M-V": 3.62}}, {"quantity": "energy for the atom to leave as its plain halide", "definition": "[the starting surface] → [the surface without its Zr atom and 4 F] + ZrF₄", "eV": {"r²SCAN+rVV10": 2.97, "HSE06-D3(BJ)": 2.73, "rev-vdW-DF2": 2.39, "ωB97M-V": 2.97}}, {"quantity": "energy of the whole removal from this site", "definition": "[the starting surface] + 4 CH₃OH → [the surface without its Zr atom and 4 F] + Zr(OCH₃)₄ + 4 HF", "eV": {"r²SCAN+rVV10": 4.91, "HSE06-D3(BJ)": 4.47, "rev-vdW-DF2": 4.2, "ωB97M-V": 4.82}}, {"quantity": "energy to take up the last ligand from another reagent", "definition": "[the surface with 3 OCH₃ on its Zr atom and 3 F fewer] + Si(CH₃)₃(OCH₃) → [the surface with 4 OCH₃ on its Zr atom and 4 F fewer] + SiF(CH₃)₃", "eV": {"r²SCAN+rVV10": 0.15, "HSE06-D3(BJ)": 0.22, "rev-vdW-DF2": 0.19, "RPBE": 0.61, "ωB97M-V": 0.14}, "agreement": "The 4 methods with dispersion agree on the sign, and span 0.08 eV, or 53% of r²SCAN+rVV10's value. RPBE, without dispersion, has the same sign as r²SCAN+rVV10."}, {"quantity": "energy of the whole removal from this site by that reagent", "definition": "[the starting surface] + 4 Si(CH₃)₃(OCH₃) → [the surface without its Zr atom and 4 F] + Zr(OCH₃)₄ + 4 SiF(CH₃)₃", "eV": {"r²SCAN+rVV10": 2.72, "HSE06-D3(BJ)": 2.44, "rev-vdW-DF2": 2.19, "RPBE": 1.0, "ωB97M-V": 2.75}, "agreement": "The 4 methods with dispersion agree on the sign, and span 0.56 eV, or 21% of r²SCAN+rVV10's value. RPBE, without dispersion, has the same sign as r²SCAN+rVV10."}], "notes": ["In the search for the surface with 3 OCH₃ on its Zr atom and 3 F fewer, the learned potential met a form 0.34 eV below its own lowest, in which a ligand was no longer bonded to the reacting atom, and which DFT didn't calculate. That form was passed over, so the state may be metastable.", "In the search for the surface with 4 OCH₃ on its Zr atom and 4 F fewer, the learned potential met a form 0.66 eV below its own lowest, in which a ligand was no longer bonded to the reacting atom, and which DFT didn't calculate. That form was passed over, so the state may be metastable."], "states": {"about": "All of these are r²SCAN+rVV10's, unless a key names another method. An atom's number is its place in the cell, and a bonded neighbour is any atom within about 1.3 times the sum of the covalent radii. A slab's gap and edges are those of the whole thin slab at its k-points, surface states and underside included, so they aren't the material's own. Where a molecule has no bound empty level, its LUMO is a state of its box. The dipole is the whole cell's, and is positive where its positive end is on top. Numbers differ from state to state. Positions are those of the reacting atom, its ligands and their bonded neighbours, or of the atoms around a vacancy, with the vacuum along +z.", "each": [{"state": "the starting surface", "formula": "Zr₂₁F₈₄", "bonded_neighbours_Å": {"Zr91": "F26 1.87, F61 2.02, F31 2.03, F56 2.04, F35 2.05, F71 2.12"}, "bonds_that_tie_it_to_the_surface_Å": {"Zr91": [2.02, 2.03, 2.04, 2.05, 2.12]}, "bader_charges_e": {"Zr91": 2.89}, "gap_eV": {"r²SCAN+rVV10": 5.57, "HSE06-D3(BJ)": 7.06}, "band_edges_from_the_vacuum_eV": {"r²SCAN+rVV10": {"highest_filled": -10.66, "lowest_empty": -5.09}, "HSE06-D3(BJ)": {"highest_filled": -11.84, "lowest_empty": -4.78}}, "dipole_e_Å": -0.31, "positions_Å": "F26 0.28 5.49 17.56; F31 -1.58 5.10 15.17; F35 2.39 5.20 15.39; F56 0.40 7.38 15.39; F61 0.55 3.36 15.47; F71 0.56 5.50 13.59; Zr91 0.37 5.36 15.69"}, {"state": "the surface with 3 OCH₃ on its Zr atom and 3 F fewer", "formula": "Zr₂₁C₃H₉O₃F₈₁", "other_starts_relaxed_by_dft_lie_higher_by_eV": [0.0, 0.31, 0.33], "bonded_neighbours_Å": {"Zr88": "O113 1.89, O108 2.05, O103 2.15, F68 2.12, F30 2.14, F26 2.19"}, "bonds_that_tie_it_to_the_surface_Å": {"Zr88": [2.12, 2.14, 2.19]}, "ligands'_bonds_to_metal_atoms_Å": ["OCH₃: O103–Zr88 2.15, O103–Zr92 2.16", "OCH₃: O108–Zr88 2.05, O108–Zr102 2.22", "OCH₃: O113–Zr88 1.89"], "rise_from_its_starting_place_Å": -0.17, "bader_charges_e": {"Zr88": 2.75, "O103": -1.22, "O108": -1.21, "O113": -1.17, "sum over the ligands": -1.73}, "gap_eV": {"r²SCAN+rVV10": 3.8, "HSE06-D3(BJ)": 4.95}, "dipole_e_Å": 0.54}, {"state": "the surface with 4 OCH₃ on its Zr atom and 4 F fewer", "formula": "Zr₂₁C₄H₁₂O₄F₈₀", "other_starts_relaxed_by_dft_lie_higher_by_eV": [0.17, 0.17, 0.21], "bonded_neighbours_Å": {"Zr87": "O117 1.90, O107 2.06, O102 2.19, O112 2.21, F67 2.10, F26 2.22, F53 2.71"}, "bonds_that_tie_it_to_the_surface_Å": {"Zr87": [2.1, 2.22, 2.71]}, "ligands'_bonds_to_metal_atoms_Å": ["OCH₃: O102–Zr87 2.19, O102–Zr91 2.14", "OCH₃: O107–Zr87 2.06, O107–Zr101 2.25", "OCH₃: O112–Zr81 2.15, O112–Zr87 2.21", "OCH₃: O117–Zr87 1.90"], "rise_from_its_starting_place_Å": -0.15, "bader_charges_e": {"Zr87": 2.74, "O102": -1.21, "O107": -1.2, "O112": -1.2, "O117": -1.19, "sum over the ligands": -2.39}, "gap_eV": {"r²SCAN+rVV10": 3.87, "HSE06-D3(BJ)": 5.03}, "band_edges_from_the_vacuum_eV": {"r²SCAN+rVV10": {"highest_filled": -7.57, "lowest_empty": -3.7}, "HSE06-D3(BJ)": {"highest_filled": -8.4, "lowest_empty": -3.37}}, "dipole_e_Å": 0.71, "positions_Å": "F26 0.36 3.19 14.06; F53 0.45 7.52 15.29; F67 0.68 5.67 13.63; Zr81 -3.34 4.75 14.10; Zr87 0.53 4.82 15.55; Zr91 4.30 4.46 14.52; Zr101 1.36 1.47 14.80; O102 2.67 5.28 15.64; C103 3.13 6.21 16.63; H104 2.63 7.17 16.50; H105 2.91 5.82 17.63; H106 4.21 6.36 16.56; O107 0.87 2.98 16.40; C108 1.23 2.77 17.77; H109 0.90 1.78 18.08; H110 0.75 3.53 18.38; H111 2.32 2.83 17.89; O112 -1.67 4.65 15.45; C113 -2.11 4.21 16.77; H114 -2.45 3.18 16.72; H115 -1.29 4.29 17.48; H116 -2.92 4.85 17.12; O117 0.37 5.69 17.23; C118 0.04 6.66 18.19; H119 0.80 6.66 18.99; H120 -0.93 6.43 18.63; H121 0.00 7.65 17.73"}, {"state": "CH₃OH", "formula": "CH₄O", "bonded_neighbours_Å": {"H1": "O2 0.96"}, "bader_charges_e": {"H1": 0.56, "O2": -1.11}}, {"state": "HF", "formula": "HF", "bonded_neighbours_Å": {"H1": "F2 0.92"}, "bader_charges_e": {"H1": 0.72, "F2": -0.72}}, {"state": "the surface without its Zr atom and 4 F", "formula": "Zr₂₀F₈₀", "other_starts_relaxed_by_dft_lie_higher_by_eV": [0.04, 0.15, 0.18, 0.2], "bonded_neighbours_Å": {"F26": "Zr81 1.88", "F67": "Zr86 2.07, Zr82 2.27", "Zr81": "F26 1.88, F5 2.03, F22 2.06, F23 2.13, F55 2.13, F24 2.14, F15 2.39", "Zr82": "8 F at 1.87 to 2.27", "Zr86": "8 F at 2.04 to 2.71", "F34": "Zr90 1.88", "Zr100": "F20 1.88, F30 1.91, F47 2.07, F39 2.08, F45 2.10, F68 2.21", "Zr91": "F40 1.86, F33 2.06, F15 2.08, F19 2.12, F18 2.14, F1 2.26, F58 2.27"}, "gap_eV": {"r²SCAN+rVV10": 5.75, "HSE06-D3(BJ)": 7.24}, "dipole_e_Å": -0.05, "positions_Å": "F26 10.08 4.78 15.34; F34 16.35 15.96 15.55; F67 12.20 6.80 13.77; Zr81 9.21 3.91 13.92; Zr82 11.97 9.03 14.14; Zr86 11.76 6.28 11.81; Zr91 7.92 8.02 14.15; Zr100 13.15 12.91 14.83"}, {"state": "Zr(OCH₃)₄", "formula": "ZrC₄H₁₂O₄", "bonded_neighbours_Å": {"Zr1": "O12 1.93, O2 1.93, O7 1.93, O17 1.93"}, "bader_charges_e": {"Zr1": 2.62, "O2": -1.26, "O7": -1.26, "O12": -1.26, "O17": -1.26}, "homo_lumo_gap_eV": {"r²SCAN+rVV10": 6.1, "HSE06-D3(BJ)": 6.6}, "positions_Å": "Zr1 9.77 9.35 9.48; O2 11.08 10.72 9.08; C3 12.01 11.71 8.78; H4 12.29 11.67 7.72; H5 11.59 12.70 8.98; H6 12.91 11.59 9.38; O7 9.56 8.19 7.95; C8 9.42 7.35 6.85; H9 10.17 7.58 6.08; H10 9.55 6.30 7.14; H11 8.42 7.46 6.40; O12 8.07 10.18 9.90; C13 6.85 10.77 10.19; H14 6.09 10.46 9.46; H15 6.51 10.48 11.19; H16 6.93 11.86 10.16; O17 10.37 8.31 11.00; C18 10.79 7.57 12.10; H19 11.77 7.91 12.44; H20 10.08 7.67 12.92; H21 10.87 6.51 11.84"}, {"state": "ZrF₄", "formula": "ZrF₄", "bonded_neighbours_Å": {"Zr1": "F5 1.90, F3 1.90, F2 1.90, F4 1.90"}, "bader_charges_e": {"Zr1": 2.75, "F5": -0.69}}, {"state": "Si(CH₃)₃(OCH₃)", "formula": "SiC₄H₁₂O", "bonded_neighbours_Å": {"Si1": "O14 1.65, C6 1.86, C10 1.87, C2 1.87"}, "bader_charges_e": {"Si1": 3.05, "C10": -0.73, "O14": -1.42}}, {"state": "SiF(CH₃)₃", "formula": "SiC₃H₉F", "bonded_neighbours_Å": {"Si1": "F2 1.61, C11 1.86, C3 1.86, C7 1.86"}, "bader_charges_e": {"Si1": 3.06, "F2": -0.88, "C11": -0.75}}]}, "run_times": ["r²SCAN+rVV10 relaxation in our DFT code, with the learned potential PET-MAD choosing the steps, 19 runs (100 to 121 atoms): 66 to 453 s each on 16 vCPUs (AMD EPYC, AMD EPYC 9755, Intel Xeon).", "r²SCAN+rVV10 single point in our DFT code, with a search for lower electronic states, 19 runs (100 to 121 atoms): 83 to 688 s each on 16 vCPUs (AMD EPYC, Intel Xeon, Intel Xeon 6975P-C).", "search for low forms with the learned potential PET-MAD and D3(BJ), 12 runs (100 to 121 atoms): 994 to 4,433 s each on 16 vCPUs (AMD EPYC, Intel Xeon).", "rev-vdW-DF2 single point in our DFT code, with a search for lower electronic states, 5 runs (100 to 121 atoms): 53 to 153 s each on 16 vCPUs (AMD EPYC, Intel Xeon).", "RPBE single point in our DFT code, with a search for lower electronic states, 5 runs (100 to 121 atoms): 38 to 93 s each on 16 vCPUs (AMD EPYC, Intel Xeon).", "HSE06-D3(BJ) single point in our DFT code, with a search for lower electronic states, 5 runs (100 to 121 atoms): 17 to 23 s each on one H100.", "ωB97M-V single point in our DFT code, with a search for lower electronic states, 5 runs (100 to 121 atoms): 43 to 83 s each on one H100.", "search for a molecule's low forms with the learned potential OrbMol-v2, 6 runs (2 to 21 atoms): 9 to 75 s each on 8 vCPUs (AMD EPYC, Intel Xeon).", "r²SCAN+rVV10 relaxation of a molecule in our DFT code, with the learned potential OrbMol-v2 choosing the steps, 6 runs (2 to 21 atoms): 12 to 54 s each on 16 vCPUs (AMD EPYC, Intel Xeon).", "r²SCAN+rVV10 single point of a molecule in our DFT code, with a search for lower electronic states, 5 runs (2 to 18 atoms): 32 to 57 s each on 8 vCPUs (AMD EPYC).", "rev-vdW-DF2 single point of a molecule in our DFT code, with a search for lower electronic states, 5 runs (2 to 18 atoms): 18 to 36 s each on 8 vCPUs (AMD EPYC).", "RPBE single point of a molecule in our DFT code, with a search for lower electronic states, 5 runs (2 to 18 atoms): 9 to 18 s each on 8 vCPUs (AMD EPYC).", "HSE06-D3(BJ) single point of a molecule in our DFT code, with a search for lower electronic states, 3 runs (2 to 14 atoms): 19 to 38 s each on 8 vCPUs (AMD EPYC).", "ωB97M-V single point of a molecule in our DFT code, with a search for lower electronic states, 2 runs (2 to 6 atoms): 66 to 80 s each on 8 vCPUs (AMD EPYC).", "r²SCAN+rVV10 single point of a molecule in our DFT code, with a search for lower electronic states (21 atoms): 46 s on 16 vCPUs (AMD EPYC).", "rev-vdW-DF2 single point of a molecule in our DFT code, with a search for lower electronic states (21 atoms): 27 s on 16 vCPUs (AMD EPYC).", "RPBE single point of a molecule in our DFT code, with a search for lower electronic states (21 atoms): 28 s on 16 vCPUs (Intel Xeon).", "HSE06-D3(BJ) single point of a molecule in our DFT code, with a search for lower electronic states (21 atoms): 76 s on 16 vCPUs (Intel Xeon).", "ωB97M-V single point of a molecule in our DFT code, with a search for lower electronic states (21 atoms): 381 s on 16 vCPUs (Intel Xeon).", "HSE06-D3(BJ) single point of a molecule in our DFT code, with a search for lower electronic states, 2 runs (5 to 18 atoms): 10 to 12 s each on one H200.", "ωB97M-V single point of a molecule in our DFT code, with a search for lower electronic states, 3 runs (5 to 18 atoms): 14 to 20 s each on one H200.", "a run of our DFT code that needed more memory (14 atoms): 55 s on 8 vCPUs (AMD EPYC)."]}